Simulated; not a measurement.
{"formula": "Y2OTe2", "space_group": "C2/m", "property": "band gap", "method": {"name": "HSE06, without phonons or spin–orbit coupling, but for the values that name the coupling", "program": "dft", "known_error": "In our tests on 27 semiconductors to which it gave under 1 eV, HSE06 missed the measured gap by 0.2 eV on average."}, "notes": ["HSE06's band edges were sought on its k-mesh, at points where the ground state's bands lie at or near their edges, and where its own levels pointed to a narrower gap. So a place that symmetry doesn't fix is usually taken from those bands, and is only rough.", "The change that spin–orbit coupling makes to the gap is from HSE06 made self-consistent with it.", "In our tests on 16 gaps under 4 eV, HSE06 with the coupling was 0.2 eV narrower than measured on average, and it can be 1 eV narrower in an ionic crystal.", "Coordinates of k are in the reciprocal axes of the conventional cell."], "structure": {"cell": {"a": 13.166, "b": 3.944, "c": 11.267, "beta": 123.5}, "sites": [["Y", "4i", 0.0279, 0, 0.1724], ["Y", "4i", 0.1864, 0, 0.5724], ["O", "4i", 0.2117, 0, 0.3872], ["Te", "4i", 0.335, 0, 0.9106], ["Te", "4i", 0.4707, 0, 0.3326]], "relaxed_in": "r²SCAN+rVV10", "starting_structure": "a calculated one from the Alexandria database"}, "values": {"band_gap_eV": 0.79, "gap_type": "indirect", "valence_top_at": "near k = (0.12, 0, −0.24)", "conduction_bottom_at": "zone-boundary point k = (1, 0, 0)", "least_direct_gap_eV": 0.98, "least_direct_gap_at": "near k = (0.31, 0, 0)", "band_gap_with_spin_orbit_eV": 0.62, "least_direct_gap_with_spin_orbit_eV": 0.9}, "ground_state": {"method": "r²SCAN+rVV10", "program": "dft", "energy_above_hull_meV_per_atom": 102, "band_gap_eV": 0.48, "band_gap_with_spin_orbit_eV": 0.32, "magnetic_order": "none"}, "run_times": {"this_property": ["HSE06 single point with band energies, 2 runs (10 atoms): 12 s (24 k-points, bands at 3 k-points) and 26 s (81 k-points, bands at 7 k-points) on 16 vCPUs (AMD EPYC).", "HSE06+SOC single point with band energies (10 atoms, 24 k-points, bands at 3 k-points): 79 s on 16 vCPUs (AMD EPYC).", "Together these used 31 vCPU-minutes."]}}